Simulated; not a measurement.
{"formula": "NbVO5", "space_group": "P4/nmm", "property": "Seebeck coefficient against doping and temperature", "of": {"carriers": "electrons"}, "method": {"name": "Boltzmann equation at a constant relaxation time, on HSE06's bands with spin–orbit coupling, as our own script fitted them to its levels and r²SCAN's", "program": "The DFT code and BoltzTraP2 26.3.1", "known_error": "In our only tests with gaps over 1 eV in r²SCAN, on three oxides and TiCoSb, whose gaps reach 2.2 eV, it fell short of all 14 measured coefficients, typically by a third."}, "notes": ["BoltzTraP2 interpolated the bands from 151 k-points that symmetry leaves distinct, and misses further points near the edges by about 1 meV.", "Each mass is that of one parabolic band with as many electrons and the same conductivity or Seebeck coefficient.", "While one sign of carrier conducts, the coefficient depends on how the relaxation time changes with energy, and not on its length. The second set of values has scattering in proportion to the density of states, which in doped crystals missed measurements by more, nearly always falling short, and sometimes had the wrong sign.", "The highest power factor is sought among the dopings of 10¹⁷ to 10²¹ per cm³ that give the coefficient the carriers' own sign, and leave the Fermi level within 0.5 eV of the gap.", "Doping only moves the Fermi level in the static crystal's bands, which is crude at 10²¹ per cm³. Phonon drag and polarons are left out, and whether the crystal can be so doped or so heated isn't calculated.", "The remaining notes are on the crystal's structure and ground state.", "In our tests on thirteen oxides of pentavalent V, the gap in r²SCAN was from 13% narrower than the measured one to 30% wider, and more often wider."], "caution": "Some of these results are doubtful; see the notes after them.", "structure": {"origin_choice": 2, "cell": {"a": 6.763, "c": 4.1}, "sites": [["Nb", "2c", 0.25, 0.25, 0.3038], ["V", "2a", 0.75, 0.25, 0], ["O", "2c", 0.25, 0.25, 0.7348], ["O", "8i", 0.25, 0.5416, 0.2336]], "relaxed_in": "r²SCAN", "starting_structure": "a calculated one from the Materials Project"}, "values": {"net_doping_per_cm3": [1e+18, 1e+19, 1e+20, 1e+21], "seebeck_coefficient_microvolt_per_K": {"300 K": [-581, -384, -196, -47], "600 K": [-662, -464, -268, -87], "900 K": [-702, -504, -306, -117]}, "seebeck_coefficient_with_scattering_by_density_of_states_microvolt_per_K": {"300 K": [-524, -329, -154, -43], "600 K": [-629, -431, -241, -79], "900 K": [-679, -481, -286, -105]}, "seebeck_coefficient_by_axis_microvolt_per_K": {"a": {"300 K": [-581, -384, -197, -47], "600 K": [-662, -464, -268, -87], "900 K": [-703, -504, -307, -117]}, "c": {"300 K": [-532, -334, -142, -16], "600 K": [-598, -400, -204, -46], "900 K": [-651, -454, -259, -124]}}, "conductivity_over_relaxation_time_1e18_per_ohm_m_s": {"300 K": [0.029, 0.29, 2.9, 28], "600 K": [0.029, 0.29, 2.8, 27], "900 K": [0.028, 0.28, 2.8, 26]}, "conductivity_over_relaxation_time_by_axis_1e18_per_ohm_m_s": {"a": {"300 K": [0.043, 0.43, 4.3, 41], "600 K": [0.042, 0.42, 4.2, 40], "900 K": [0.041, 0.41, 4.1, 40]}, "c": {"300 K": [0.0014, 0.013, 0.11, 0.36], "600 K": [0.00084, 0.0083, 0.075, 0.35], "900 K": [0.00061, 0.0061, 0.057, 0.36]}}, "fermi_level_above_the_conduction_band_bottom_eV": {"300 K": [-0.11, -0.05, 0.02, 0.19], "600 K": [-0.27, -0.15, -0.02, 0.18], "900 K": [-0.45, -0.27, -0.09, 0.17]}, "conductivity_mass_in_electron_masses": {"300 K": [0.96, 0.96, 0.97, 1.0], "600 K": [0.99, 0.99, 0.99, 1.0], "900 K": [1.0, 1.0, 1.0, 1.1]}, "seebeck_mass_in_electron_masses": {"300 K": [2.0, 2.0, 2.0, 1.6], "600 K": [1.8, 1.8, 1.8, 1.5], "900 K": [1.7, 1.7, 1.7, 1.5]}, "highest_power_factor_over_relaxation_time_1e10_W_per_m_K2_s": {"300 K": 12, "600 K": 27, "900 K": 40}, "doping_at_that_power_factor_per_cm3": {"300 K": 2e+20, "600 K": 4e+20, "900 K": 5e+20}, "seebeck_coefficient_at_that_power_factor_microvolt_per_K": {"300 K": -140, "600 K": -161, "900 K": -165}, "gap_of_these_bands_eV": 3.08}, "ground_state": {"method": "r²SCAN", "program": "dft", "energy_above_hull_meV_per_atom": 8, "magnetic_order": "none"}, "notes_on_the_results": {"notes": ["The bands are r²SCAN's, corrected by a fit to HSE06's own levels at 39 k-points. Near the edges the fit misses a point that is left out of it by about 1 meV, on average.", "The bands have a gap of 3.08 eV, against a gap of 2.10 eV in r²SCAN with spin–orbit coupling.", "Within 0.3 eV of their bottom, the conduction bands have minima at Γ (one valley).", "The values without an axis are for grains of all orientations side by side. It can conduct under 5% as well along c as it does at best, so the coefficient there is of little use.", "The remaining notes are on the crystal's structure and ground state.", "The crystal lies 8 meV per atom above another structure of this formula, one from the Materials Project in space group P2_1/c."]}, "run_times": {"this_property": ["r²SCAN+SOC single point with band energies, 5 runs (14 atoms, 48 k-points): from 7 s (bands at 9 k-points) to 21 s (bands at 99 k-points) on 16 vCPUs (AMD EPYC), summing to 60 s.", "Gaussian-process model of a hybrid's correction to the bands, 3 runs: 1 s each on 4 vCPUs (AMD EPYC), summing to 3 s.", "HSE06+SOC single point with band energies, 2 runs (14 atoms, 36 k-points, light settings): 73 s (bands at 12 k-points) and 83 s (bands at 18 k-points) on 16 vCPUs (AMD EPYC).", "BoltzTraP2, band interpolation and Boltzmann transport (14 atoms, 12 bands, 151 irreducible k-points): 4 s on 4 vCPUs (AMD EPYC).", "BoltzTraP2, band interpolation and search for valleys (14 atoms, 12 bands, 151 irreducible k-points): 2 s on 4 vCPUs (AMD EPYC).", "Together these used 58 vCPU-minutes."]}}